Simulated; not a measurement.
{"formula": "Sr3Au4Bi2", "space_group": "C2/m", "property": "plasma frequency and Fermi velocity", "method": {"name": "r²SCAN+rVV10", "program": "The DFT code and BoltzTraP2 26.3.1", "known_error": "In our tests on 28 metals, its plasma frequencies missed the measured ones by 13% in the median and were mostly too high, most of all in the magnets Fe and FeSn, at 1.7 and 2.6 times the measured."}, "notes": ["BoltzTraP2 interpolated the bands from 713 irreducible k-points. The sums over the Fermi surface are at 300 K, without spin–orbit coupling. The plasma frequency is Drude's, unscreened. All electrons are taken to have one mean free path λ, which isn't calculated. Correlations that make electrons heavier are left out."], "values": {"plasma_frequency_eV": 3.09, "rms_fermi_velocity_1e5_m_per_s": 5.96, "resistivity_times_mean_free_path_1e-16_ohm_m2": 34.0, "lowest_plasma_frequency_eV": 0.66, "highest_plasma_frequency_eV": 4.34, "resistivity_times_mean_free_path_along_best_axis_1e-16_ohm_m2": 18.5, "resistivity_times_mean_free_path_along_worst_axis_1e-16_ohm_m2": 459}, "structure": {"cell": {"a": 11.83, "b": 4.751, "c": 9.417, "beta": 109.54}, "sites": [["Sr", "2a", 0, 0, 0], ["Sr", "4i", 0.3401, 0, 0.3276], ["Au", "4i", 0.0553, 0, 0.396], ["Au", "4i", 0.2753, 0, 0.949], ["Bi", "4i", 0.3844, 0, 0.7197]], "relaxed_in": "r²SCAN+rVV10", "starting_structure": "a calculated one from the Alexandria database"}, "ground_state": {"method": "r²SCAN+rVV10", "program": "dft", "energy_above_hull_meV_per_atom": 28, "magnetic_order": "none"}, "notes_on_the_results": {"notes": ["The plasma frequency is 4.34 eV along b, 3.06 at 12° from [10−1] and 0.66 at 2° from [101], with a root mean square of 3.09. On their own k-mesh, these sums have 0.29 states per eV and atom at the Fermi level.", "The resistivity times λ is 18.5 × 10⁻¹⁶ Ω m² along b, 31.5 at 10° from [10−1] and 459 at 4° from [101], with a harmonic mean of 34.0."]}, "run_times": {"this_property": ["r²SCAN+rVV10 single point with band energies, 5 runs (9 atoms, 192 k-points): from 13 s (bands at 104 k-points) to 29 s (bands at 320 k-points) on 16 vCPUs (AMD EPYC), summing to 1.8 min.", "BoltzTraP2, band interpolation and Boltzmann transport, 3 runs (9 atoms, 4 bands): from 3 s (104 irreducible k-points) to 4 s (713 irreducible k-points) on 4 vCPUs, summing to 11 s.", "Together these used 29 vCPU-minutes."]}}